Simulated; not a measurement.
{"formula": "Ba2AuGe3", "space_group": "P-6m2", "property": "electric field gradients and quadrupole couplings", "method": {"name": "r²SCAN", "program": "dft", "known_error": "In our tests on 74 crystals, none a known magnet or with a U, 83 quadrupole couplings lay typically 10% from the measured ones, but small ones can be far off, and in four salts with nearly degenerate d orbitals Fe's Mössbauer splittings were mostly 1.6 to 3 times too large."}, "notes": ["The gradients are for atoms at rest. Vzz is the tensor's principal value of largest size. A coupling is the size of eQVzz/h, for the isotope's tabulated quadrupole moment Q (Stone, IAEA, INDC(NDS)-0833, 2021). A site's number counts its element's sites in the structure's order. The gradients are calculated with harder PAW data than usual, which can change the gradients at elements other than Au by about a tenth.", "Spin–orbit coupling is left out, which can move the gradients at and beside Au. In our tests it moved some heavy elements' by next to nothing, and Bi's in Bi₂Se₃ by over half.", "The gradients are those of the magnetic state, whose order, uneven filling of the orbitals or slight distortion can give a site a gradient or an asymmetry that the structure's symmetry forbids. Where it makes a site's atoms differ, the largest is given. An NQR line leaves out the hyperfine field of that order, which would split it."], "caution": "Some of these results are doubtful; see the notes after them.", "structure": {"cell": {"a": 4.461, "c": 9.887}, "sites": [["Ba", "2g", 0, 0, 0.2443], ["Au", "1c", "1/3", "2/3", 0], ["Ge", "1d", "1/3", "2/3", 0.5], ["Ge", "1e", "2/3", "1/3", 0], ["Ge", "1f", "2/3", "1/3", 0.5]], "relaxed_in": "r²SCAN", "starting_structure": "a guess, made by putting other elements into another crystal's structure, and relaxing or resizing it with learned potentials"}, "values": {"sites": {"Ba": {"Vzz_1e21_V_per_m2": -4.92, "asymmetry": 0.0, "isotope": "137Ba", "quadrupole_coupling_size_MHz": 28.1, "highest_NQR_line_MHz": 14.0}, "Ge1": {"Vzz_1e21_V_per_m2": -9.65, "asymmetry": 0.0, "isotope": "73Ge", "quadrupole_coupling_size_MHz": 45.7, "highest_NQR_line_MHz": 7.62}, "Ge2": {"Vzz_1e21_V_per_m2": -3.64, "asymmetry": 0.0, "isotope": "73Ge", "quadrupole_coupling_size_MHz": 17.2, "highest_NQR_line_MHz": 2.87}, "Ge3": {"Vzz_1e21_V_per_m2": -9.03, "asymmetry": 0.0, "isotope": "73Ge", "quadrupole_coupling_size_MHz": 42.8, "highest_NQR_line_MHz": 7.14}}}, "ground_state": {"method": "r²SCAN", "program": "dft", "energy_above_hull_meV_per_atom": 105, "magnetic_order": "ferromagnetic", "kind_of_order_is_decided_in_this_method": false}, "notes_on_the_results": {"notes": ["By Löwdin's projections, Au's d orbitals hold 9.60 electrons, and dxy + dx²−y² − (dxz + dyz)/2 − dz² is −0.08, with z along the axis of Vzz. These counts move charge from anions to cations, so they compare only between sites with like neighbours, and to about 0.03 electron. A positive imbalance makes Vzz more positive, but uneven p orbitals, which aren't counted, often outweigh it.", "At Ba, Ge1, Ge2 and Ge3, a coarser mesh of k-points may change the gradient by up to a quarter, or by 0.04 × 10²¹ V/m² where it is small.", "The remaining notes are on the crystal's structure and ground state.", "The crystal lies 105 meV per atom above another structure of this formula, one from OQMD in space group Fmmm.", "DFT often gives a metal weak moments that the real one lacks, so this one's may not be real.", "Spin–orbit coupling takes the ground state's density of states at the Fermi level from 0.78 to 0.62 per eV per atom. So large a change may come from a sharp peak, and is then unreliable."]}, "run_times": {"this_property": ["r²SCAN single point with electric field gradients, 2 runs (6 atoms, spin-polarised, 800 eV cutoff): 2.1 min (1,372 k-points) and 2.3 min (2,916 k-points) on 16 vCPUs (Intel Xeon).", "r²SCAN single point (6 atoms, 605 k-points, spin-polarised): 2.5 min on 4 vCPUs (Intel Xeon).", "Together these used 80 vCPU-minutes."]}}